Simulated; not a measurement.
{"guest": "B", "face": "CoSi₂(110)", "about": "B in place of Co, from the face inwards. That bears on whether it gathers at the face of a growing film of CoSi2, or is buried in it. The face was cut from the crystal with a = 5.35 Å, with Co and Si outermost.", "method": "Plane-wave PAW DFT in VASP 6.6.1, with its usual datasets at 450 eV. rev-vdW-DF2 made the structures, from the proposals of the learned potential PET-MAD. RPBE, BEEF-vdW and r²SCAN+rVV10 are single points on those, with all lengths scaled to each one's own lattice. The face is an ideal one, in a small cell with no other defect, and energies are electronic unless they say otherwise. The slab is Co24Si48, 9.5 Å thick with its lowest 24 atoms held, in a cell of 0.81 nm² by 23 Å. Its k-mesh is 2×2 shifted for structures and 4×4 shifted for energies, which are extrapolated from a Gaussian smearing of 0.2 eV, and have a dipole correction. The slab's runs have no spin, and each state was tested for a magnet from one start in rev-vdW-DF2. Against rev-vdW-DF2's, lengths are +0.7% in RPBE, +0.2% in BEEF-vdW, -0.7% in r²SCAN+rVV10. The guest is counted from BH3 less 3/2 H2, in the gas, and the atom that it replaces from ferromagnetic solid Co, which needn't be in equilibrium with this compound.", "search": "One Co atom was replaced in each of 3 of its planes. At each site, PET-MAD relaxed 32 starts up to 1.5 Å off the site, and DFT the lowest one or two that stayed within 2.4 Å of it and left the other atoms on theirs. Any structure in which whole planes of the film had slid was set aside, even if lower, since these values are for the unfaulted film. The guest may be lower between the atoms, on top of the face, or where a neighbour has filled the site, none of which is sought here, and nor is any barrier.", "known_errors": ["Our check against measurements, mostly quoted ones, had only lone atoms in pure metals, with no halogen and only two on a lattice site. It added the interstitials' zero-point energies. For the deepest H's energy against the enthalpy of solution in the bulk, in 14 cases (H), rev-vdW-DF2 was off by a mean 0.11 eV (24% of their mean size), and by 21% in the changes between them, which met our mark. The first figure is 42% in RPBE, 52% in BEEF-vdW and 23% in r²SCAN+rVV10. For the face's state against the deepest, beside the enthalpy of segregation, in 15 cases (C, S, Si and H), rev-vdW-DF2 was off by a mean 0.29 eV (23% of their mean size), and by 56% in the changes between them, which missed our mark. The first figure is 25% in RPBE, 25% in BEEF-vdW and 30% in r²SCAN+rVV10. Those on a lattice site were off by 0.70 eV (50%) and 0.75 eV (79%), against measurements that we had marked beforehand as weak.", "In random samples, the differences between a case's states and tops moved by a mean 0.01 eV (1% of their mean size) and at most 0.10 eV, in 174 cases, with two more k-points each way in rev-vdW-DF2. Lone atoms' formation energies then moved by a mean 0.01 eV (1% of their mean size) and at most 0.14 eV, in 171 cases. The Bader charges' grid wasn't tested.", "Our DFT code, a second code with its own datasets, differed on the energies between states and tops by a mean 0.02 eV (1% of their mean size) and at most 0.14 eV, in 122 cases, and in r²SCAN+rVV10 by a mean 0.02 eV (1% of their mean size) and at most 0.15 eV, in 122 cases. It didn't repeat the formation energies.", "On lattice sites, a larger slab moved those differences in rev-vdW-DF2 by a mean 0.11 eV (13% of their mean size) and at most 0.53 eV, in 18 cases, and the formation energies by a mean 0.09 eV (5% of their mean size) and at most 0.59 eV, in 20 cases.", "Between the atoms, a larger slab moved those differences in rev-vdW-DF2 by a mean 0.08 eV (4% of their mean size) and at most 0.37 eV, in 9 cases, and the formation energies by a mean 0.05 eV (4% of their mean size) and at most 0.20 eV, in 9 cases.", "With three times the starts, on the same potential, 1 of 119 states and 1 of 15 tops were new or over 0.05 eV lower."], "sites": [{"site_under_the_outermost_atoms_Å": 0.0, "the_guest_lies": "in the site", "formation_energy_eV": {"rev-vdW-DF2": 0.35, "RPBE": 0.64, "BEEF-vdW": 0.52, "r²SCAN+rVV10": 0.19, "range": "0.45 eV, 106% of their mean size", "signs": "agree"}, "energy_over_that_at_3.8_Å_eV": {"rev-vdW-DF2": -0.26, "RPBE": -0.18, "BEEF-vdW": -0.17, "r²SCAN+rVV10": -0.3, "range": "0.13 eV, 57% of their mean size", "signs": "agree"}, "in_rev-vdW-DF2": {"move_off_the_site_Å": 0.2, "height_over_the_clean_face's_outermost_atoms_Å": -0.2, "nearest_neighbours_Å": {"Si": [2.18, 2.18, 2.24, 2.24, 2.27, 2.27]}, "bader_charge_e": -1.34, "largest_move_of_a_film_atom_Å": 0.11, "it_and_its_neighbours_Å": "B 0.00 0.00 -0.20; Si -0.75 -1.06 -1.94; Si 0.75 1.06 -1.94; Si 2.23 0.00 0.01; Si -2.23 0.00 0.01; Si 0.74 -2.13 0.02; Si -0.74 2.14 0.02"}}, {"site_under_the_outermost_atoms_Å": 1.9, "the_guest_lies": "in the site", "formation_energy_eV": {"rev-vdW-DF2": 0.34, "RPBE": 0.57, "BEEF-vdW": 0.43, "r²SCAN+rVV10": 0.19, "range": "0.38 eV, 99% of their mean size", "signs": "agree"}, "energy_over_that_at_3.8_Å_eV": {"rev-vdW-DF2": -0.27, "RPBE": -0.25, "BEEF-vdW": -0.27, "r²SCAN+rVV10": -0.3, "range": "0.05 eV, 18% of their mean size", "signs": "agree"}, "in_rev-vdW-DF2": {"move_off_the_site_Å": 0.01, "height_over_the_clean_face's_outermost_atoms_Å": -1.93, "nearest_neighbours_Å": {"Si": [2.26, 2.26, 2.27, 2.27, 2.3, 2.3, 2.3, 2.3]}, "bader_charge_e": -1.41, "largest_move_of_a_film_atom_Å": 0.13, "it_and_its_neighbours_Å": "B 0.00 0.00 -1.93; Si 0.75 1.06 -3.78; Si -0.75 -1.06 -3.78; Si 0.70 1.00 -0.02; Si -0.71 -1.00 -0.02; Si 2.30 0.01 -1.87; Si 0.76 -2.17 -1.87; Si -0.76 2.17 -1.87; Si -2.30 -0.01 -1.87"}}, {"site_under_the_outermost_atoms_Å": 3.8, "the_guest_lies": "in the site", "formation_energy_eV": {"rev-vdW-DF2": 0.61, "RPBE": 0.82, "BEEF-vdW": 0.7, "r²SCAN+rVV10": 0.49, "range": "0.33 eV, 50% of their mean size", "signs": "agree"}, "in_rev-vdW-DF2": {"move_off_the_site_Å": 0.03, "height_over_the_clean_face's_outermost_atoms_Å": -3.83, "nearest_neighbours_Å": {"Si": [2.27, 2.27, 2.27, 2.27, 2.28, 2.28, 2.35, 2.35]}, "bader_charge_e": -1.41, "largest_move_of_a_film_atom_Å": 0.11, "it_and_its_neighbours_Å": "B 0.00 0.00 -3.83; Si -2.27 0.00 -3.82; Si 0.76 -2.14 -3.82; Si -0.75 2.14 -3.82; Si 2.27 0.00 -3.82; Si -0.76 -1.07 -5.69; Si 0.76 1.07 -5.69; Si -0.77 -1.09 -1.90; Si 0.77 1.09 -1.89"}}], "run_times": ["rev-vdW-DF2 single points on a crystal at several volumes in VASP, 2 runs (2 to 3 atoms): 390 to 432 s each on 16 vCPUs (AMD EPYC).", "RPBE single points on a crystal at several volumes in VASP, 2 runs (2 to 3 atoms): 37 to 76 s each on 16 vCPUs (AMD EPYC).", "BEEF-vdW single points on a crystal at several volumes in VASP, 2 runs (2 to 3 atoms): 399 to 445 s each on 16 vCPUs (AMD EPYC).", "r²SCAN+rVV10 single points on a crystal at several volumes in VASP, 2 runs (2 to 3 atoms): 148 to 214 s each on 16 vCPUs (AMD EPYC).", "a search with the learned potential PET-MAD, 4 runs (72 atoms): 59 to 95 s each on 16 vCPUs (AMD EPYC, Intel Xeon).", "rev-vdW-DF2 relaxation of a slab in VASP, with the learned potential PET-MAD choosing the steps, 5 runs (72 atoms): 377 to 470 s each on 16 vCPUs (AMD EPYC).", "rev-vdW-DF2 single point on a slab in VASP, with Bader's charges by critic2, 4 runs (72 atoms): 455 to 645 s each on 16 vCPUs (AMD EPYC, Intel Xeon).", "RPBE, BEEF-vdW and r²SCAN+rVV10 single points on a slab in VASP, 4 runs (72 atoms): 2,014 to 3,602 s each on 16 vCPUs (AMD EPYC).", "rev-vdW-DF2 test for spin in VASP, 4 runs (72 atoms): 607 to 1,066 s each on 16 vCPUs (AMD EPYC, Intel Xeon).", "rev-vdW-DF2 relaxation of a molecule, and its single points in four functionals, in VASP, 2 runs (2 to 4 atoms): 132 to 462 s each on 16 vCPUs (AMD EPYC)."]}